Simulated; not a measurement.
{"formula": "SrFeNiP2", "space_group": "I-4m2", "property": "band gap", "method": {"name": "HSE06, without phonons or spin–orbit coupling", "program": "dft", "known_error": "In our tests HSE06 closed several narrow gaps, of up to 0.3 eV, and an optical one of 0.75 eV. A zero can also be false where the real crystal has a lower symmetry."}, "notes": ["The run keeps the crystal's symmetry, so it could miss a gap that needs orbitals or charges to order.", "The remaining notes are on the crystal's structure and ground state.", "r²SCAN can give a metal moments that are too large, or that the real one lacks, and can choose the wrong order."], "values": {"band_gap_eV": 0.0}, "structure": {"cell": {"a": 3.858, "c": 11.53}, "sites": [["Sr", "2a", 0, 0, 0], ["Fe", "2c", 0, 0.5, 0.25], ["Ni", "2d", 0, 0.5, 0.75], ["P", "4e", 0, 0, 0.3496]], "relaxed_in": "r²SCAN", "starting_structure": "a calculated one from the Alexandria database"}, "ground_state": {"method": "r²SCAN", "program": "dft", "energy_above_hull_meV_per_atom": 0, "band_gap_eV": 0.0, "magnetic_order": "antiferromagnetic"}, "run_times": {"this_property": ["HSE06 single point with band energies (10 atoms, 90 k-points, bands at 9 k-points, spin-polarised): 42 s on 16 vCPUs (AMD EPYC).", "HSE06 single point (10 atoms, 90 k-points, spin-polarised): 31 s on 16 vCPUs (AMD EPYC).", "Together these used 19 vCPU-minutes."]}}